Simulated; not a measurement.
{"formula": "Cs2PbMgI6", "space_group": "Fm-3m", "property": "spin–orbit splittings at the band edges", "method": {"name": "r²SCAN with spin–orbit coupling", "program": "dft", "known_error": "In our tests on 11 semiconductors with no atom heavier than tellurium, r²SCAN's split-off energies were typically 5% under the measured ones (in Carrier and Wei, arXiv:cond-mat/0403409), while its gaps are usually too narrow, and its spin splittings have had only one test against measurement (Sakano et al., arXiv:1205.3005)."}, "notes": ["The bands, and so the gap, were made self-consistent with spin–orbit coupling, with no atom moved.", "The crystal has an inversion, which with time reversal keeps every level twofold, so no band's spins are split.", "The remaining notes are on the crystal's structure and ground state.", "Without spin–orbit coupling, the gap in r²SCAN+rVV10 of a halide of Tl or Pb is typically about 10% too narrow.", "With spin–orbit coupling a gap in r²SCAN+rVV10 is usually too narrow, so it needn't be nearer the real one than the gap without."], "caution": "Some of these results are doubtful; see the notes after them.", "values": {"r²SCAN_gap_without_the_coupling_eV": 2.52, "r²SCAN_gap_with_the_coupling_eV": 2.09, "valence_top_at": "Γ", "conduction_bottom_at": "L", "valence_spin_splitting_meV": 0, "valence_spin_splitting_coefficient_α_eV_Å": 0, "conduction_spin_splitting_meV": 0, "conduction_spin_splitting_coefficient_α_eV_Å": 0}, "structure": {"cell": {"a": 12.076}, "sites": [["Cs", "8c", 0.25, 0.25, 0.25], ["Pb", "4a", 0, 0, 0], ["Mg", "4b", 0.5, 0.5, 0.5], ["I", "24e", 0.2604, 0, 0]], "relaxed_in": "r²SCAN+rVV10", "starting_structure": "a calculated one from the Alexandria database"}, "ground_state": {"method": "r²SCAN+rVV10", "program": "dft", "energy_above_hull_meV_per_atom": 49, "magnetic_order": "none"}, "notes_on_the_results": {"notes": ["Without the coupling, the valence edge at Γ is a threefold level. With it, the second pair of levels there lies under 1 meV lower than the first, and the third 359 meV lower. The closest fit to one threefold level has a split-off energy of 359 meV. That doesn't count as a value, since without the coupling another level lies 465 meV lower, and the coupling here may be strong enough to mingle the two.", "Without the coupling, the conduction edge at L has three levels within 2.06 eV. With it, the second pair of levels there lies 1.88 eV higher than the first, and the third 2.66 eV higher. The closest fit to one threefold level has a split-off energy of 1.26 eV. That doesn't count as a value, since levels so far apart may be unrelated, and fit by chance."]}, "run_times": {"this_property": ["r²SCAN single point, 2 runs (10 atoms): 7 s (3×3×3 k-mesh) and 25 s (5×5×5 k-mesh) on 4 vCPUs (Intel Xeon).", "r²SCAN single point with band energies, 2 runs (10 atoms, 3×3×3 k-mesh): 13 s (bands at 13 k-points) and 20 s (bands at 22 k-points) on 4 vCPUs (Intel Xeon).", "r²SCAN+SOC single point with band energies (10 atoms, 3×3×3 k-mesh, with a search for the band edges over many further k-points): 11 s on 16 vCPUs (Intel Xeon).", "Together these used 7.3 vCPU-minutes."]}}